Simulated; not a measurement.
{"formula": "La3AsO6", "space_group": "Cmc2_1", "property": "infrared spectrum", "method": {"name": "r²SCAN, from the harmonic vibrations at Γ and the Born charges", "program": "dft", "known_error": "In our tests of r²SCAN on 200 measured infrared and Raman lines of 41 crystals, half of the frequencies were within 1.6% and nine in ten within 7%, soft ones worst, but no intensity was compared with a measurement."}, "notes": ["By symmetry, the optical modes are 13A2, seen in Raman spectra alone; and 16A1 + 12B1 + 16B2, seen in both Raman and infrared spectra.", "Only a few kinds of bond are examined in naming a mode's motion, so it may also stretch others.", "The lines are at their harmonic, transverse frequencies, and a negative one is imaginary. Stability away from Γ wasn't calculated. Intensities are areas, averaged over directions and for a mole of the formula as it's written. A relative one has the largest as 100, and is null where symmetry forbids the line. Brackets give the direction of the field that is absorbed. Only the main shares of the kinetic energy are given.", "The remaining notes are on the crystal's structure and ground state.", "The gap in r²SCAN is typically 20 to 30% too narrow, by our tests."], "caution": "Some of these results are doubtful; see the notes after them.", "structure": {"cell": {"a": 9.345, "b": 11.714, "c": 6.206}, "sites": [["La", "4a", 0, 0.0998, 0], ["La", "8b", 0.197, 0.3913, 0.0396], ["As", "4a", 0, 0.3267, 0.5965], ["O", "4a", 0, 0.2814, 0.1247], ["O", "4a", 0, 0.4549, 0.7615], ["O", "8b", 0.1455, 0.2498, 0.7169], ["O", "8b", 0.1626, 0.0107, 0.2707]], "relaxed_in": "r²SCAN", "starting_structure": "a calculated one from the Alexandria database"}, "values": {"infrared_active_lines": 44, "strongest_line_cm-1": null, "as_calculated_for_the_unstable_structure": {"strongest_line_cm-1": 223, "its_intensity_km_per_mol": 1192, "total_intensity_km_per_mol": 8353, "highest_polar_longitudinal_frequency_cm-1": 698, "lines": [{"frequency_cm-1": -43, "symmetry": "A2", "relative_intensity": null, "raman_active": true, "kinetic_energy": "As 48%, La 26%, O 26%"}, {"frequency_cm-1": 65, "symmetry": "B1 (∥ a)", "relative_intensity": 0, "raman_active": true, "kinetic_energy": "La 54%, As 30%, O 16%"}, {"frequency_cm-1": 80, "symmetry": "A2", "relative_intensity": null, "raman_active": true, "kinetic_energy": "La 94%"}, {"frequency_cm-1": 82, "symmetry": "B1 (∥ a)", "relative_intensity": 0, "raman_active": true, "kinetic_energy": "La 86%"}, {"frequency_cm-1": 88, "symmetry": "A1 (∥ c)", "relative_intensity": 0, "raman_active": true, "kinetic_energy": "La 55%, As 30%"}, {"frequency_cm-1": 93, "symmetry": "B2 (∥ b)", "relative_intensity": 0, "raman_active": true, "kinetic_energy": "La 77%"}, {"frequency_cm-1": 99, "symmetry": "A1 (∥ c)", "relative_intensity": 1, "raman_active": true, "kinetic_energy": "La 78%"}, {"frequency_cm-1": 103, "symmetry": "A2", "relative_intensity": null, "raman_active": true, "kinetic_energy": "La 78%"}, {"frequency_cm-1": 105, "symmetry": "B2 (∥ b)", "relative_intensity": 6, "raman_active": true, "kinetic_energy": "La 53%, As 28%, O 19%"}, {"frequency_cm-1": 115, "symmetry": "A1 (∥ c)", "relative_intensity": 0, "raman_active": true, "kinetic_energy": "La 77%, As 15%"}, {"frequency_cm-1": 121, "symmetry": "B1 (∥ a)", "relative_intensity": 1, "raman_active": true, "kinetic_energy": "La 61%, As 20%, O 19%"}, {"frequency_cm-1": 121, "symmetry": "A1 (∥ c)", "relative_intensity": 6, "raman_active": true, "kinetic_energy": "La 50%, As 27%, O 23%"}, {"frequency_cm-1": 126, "symmetry": "B2 (∥ b)", "relative_intensity": 2, "raman_active": true, "kinetic_energy": "La 67%, As 21%"}, {"frequency_cm-1": 137, "symmetry": "A2", "relative_intensity": null, "raman_active": true, "kinetic_energy": "La 87%"}, {"frequency_cm-1": 142, "symmetry": "B1 (∥ a)", "relative_intensity": 12, "raman_active": true, "kinetic_energy": "O 64%, La 36%"}, {"frequency_cm-1": 144, "symmetry": "A2", "relative_intensity": null, "raman_active": true, "kinetic_energy": "La 92%"}, {"frequency_cm-1": 150, "symmetry": "B2 (∥ b)", "relative_intensity": 4, "raman_active": true, "kinetic_energy": "La 46%, As 36%, O 18%"}, {"frequency_cm-1": 165, "symmetry": "A1 (∥ c)", "relative_intensity": 8, "raman_active": true, "kinetic_energy": "La 53%, As 25%, O 22%"}, {"frequency_cm-1": 176, "symmetry": "A2", "relative_intensity": null, "raman_active": true, "kinetic_energy": "O 96%", "motion": "turns AsO₃ groups"}, {"frequency_cm-1": 192, "symmetry": "B2 (∥ b)", "relative_intensity": 0, "raman_active": true, "kinetic_energy": "La 82%"}, {"frequency_cm-1": 208, "symmetry": "B2 (∥ b)", "relative_intensity": 4, "raman_active": true, "kinetic_energy": "La 61%, As 22%, O 17%"}, {"frequency_cm-1": 210, "symmetry": "A1 (∥ c)", "relative_intensity": 12, "raman_active": true, "kinetic_energy": "La 54%, O 43%"}, {"frequency_cm-1": 212, "symmetry": "B1 (∥ a)", "relative_intensity": 0, "raman_active": true, "kinetic_energy": "O 52%, La 47%"}, {"frequency_cm-1": 223, "symmetry": "B1 (∥ a)", "relative_intensity": 100, "raman_active": true, "kinetic_energy": "O 74%, La 25%", "motion": "stretches La–O"}, {"frequency_cm-1": 226, "symmetry": "A1 (∥ c)", "relative_intensity": 0, "raman_active": true, "kinetic_energy": "O 77%", "motion": "stretches La–O"}, {"frequency_cm-1": 229, "symmetry": "A2", "relative_intensity": null, "raman_active": true, "kinetic_energy": "O 90%", "motion": "stretches La–O"}, {"frequency_cm-1": 238, "symmetry": "B2 (∥ b)", "relative_intensity": 74, "raman_active": true, "kinetic_energy": "O 82%, La 16%", "motion": "turns AsO₃ groups"}, {"frequency_cm-1": 254, "symmetry": "A1 (∥ c)", "relative_intensity": 43, "raman_active": true, "kinetic_energy": "O 88%", "motion": "stretches La–O"}, {"frequency_cm-1": 258, "symmetry": "B1 (∥ a)", "relative_intensity": 0, "raman_active": true, "kinetic_energy": "O 96%", "motion": "stretches La–O"}, {"frequency_cm-1": 279, "symmetry": "A2", "relative_intensity": null, "raman_active": true, "kinetic_energy": "O 94%", "motion": "stretches La–O"}, {"frequency_cm-1": 284, "symmetry": "B2 (∥ b)", "relative_intensity": 18, "raman_active": true, "kinetic_energy": "O 83%"}, {"frequency_cm-1": 291, "symmetry": "A1 (∥ c)", "relative_intensity": 0, "raman_active": true, "kinetic_energy": "O 72%, La 22%"}, {"frequency_cm-1": 295, "symmetry": "B1 (∥ a)", "relative_intensity": 10, "raman_active": true, "kinetic_energy": "O 95%", "motion": "stretches La–O"}, {"frequency_cm-1": 302, "symmetry": "A2", "relative_intensity": null, "raman_active": true, "kinetic_energy": "O 95%", "motion": "stretches La–O"}, {"frequency_cm-1": 307, "symmetry": "A1 (∥ c)", "relative_intensity": 46, "raman_active": true, "kinetic_energy": "O 87%", "motion": "stretches La–O"}, {"frequency_cm-1": 311, "symmetry": "A2", "relative_intensity": null, "raman_active": true, "kinetic_energy": "O 97%", "motion": "stretches La–O"}, {"frequency_cm-1": 312, "symmetry": "B1 (∥ a)", "relative_intensity": 36, "raman_active": true, "kinetic_energy": "O 91%", "motion": "stretches La–O"}, {"frequency_cm-1": 313, "symmetry": "B2 (∥ b)", "relative_intensity": 13, "raman_active": true, "kinetic_energy": "O 88%"}, {"frequency_cm-1": 337, "symmetry": "B2 (∥ b)", "relative_intensity": 17, "raman_active": true, "kinetic_energy": "O 98%", "motion": "stretches La–O"}, {"frequency_cm-1": 342, "symmetry": "A1 (∥ c)", "relative_intensity": 50, "raman_active": true, "kinetic_energy": "O 93%", "motion": "stretches La–O"}, {"frequency_cm-1": 347, "symmetry": "B1 (∥ a)", "relative_intensity": 24, "raman_active": true, "kinetic_energy": "O 95%", "motion": "stretches La–O"}, {"frequency_cm-1": 350, "symmetry": "B2 (∥ b)", "relative_intensity": 40, "raman_active": true, "kinetic_energy": "O 91%", "motion": "stretches La–O"}, {"frequency_cm-1": 352, "symmetry": "A1 (∥ c)", "relative_intensity": 2, "raman_active": true, "kinetic_energy": "O 95%", "motion": "stretches La–O"}, {"frequency_cm-1": 377, "symmetry": "A2", "relative_intensity": null, "raman_active": true, "kinetic_energy": "O 92%", "motion": "bends AsO₃ groups"}, {"frequency_cm-1": 410, "symmetry": "B2 (∥ b)", "relative_intensity": 0, "raman_active": true, "kinetic_energy": "O 89%", "motion": "stretches La–O"}, {"frequency_cm-1": 439, "symmetry": "A1 (∥ c)", "relative_intensity": 12, "raman_active": true, "kinetic_energy": "O 85%", "motion": "bends AsO₃ groups"}, {"frequency_cm-1": 452, "symmetry": "A2", "relative_intensity": null, "raman_active": true, "kinetic_energy": "O 96%", "motion": "stretches La–O"}, {"frequency_cm-1": 477, "symmetry": "B1 (∥ a)", "relative_intensity": 12, "raman_active": true, "kinetic_energy": "O 91%", "motion": "stretches La–O"}, {"frequency_cm-1": 485, "symmetry": "B2 (∥ b)", "relative_intensity": 1, "raman_active": true, "kinetic_energy": "O 99%", "motion": "stretches La–O"}, {"frequency_cm-1": 503, "symmetry": "A1 (∥ c)", "relative_intensity": 0, "raman_active": true, "kinetic_energy": "O 95%", "motion": "stretches La–O"}, {"frequency_cm-1": 505, "symmetry": "B2 (∥ b)", "relative_intensity": 14, "raman_active": true, "kinetic_energy": "O 92%", "motion": "stretches La–O"}, {"frequency_cm-1": 551, "symmetry": "B2 (∥ b)", "relative_intensity": 51, "raman_active": true, "kinetic_energy": "O 84%, As 16%", "motion": "stretches As–O antisymmetrically"}, {"frequency_cm-1": 562, "symmetry": "A1 (∥ c)", "relative_intensity": 6, "raman_active": true, "kinetic_energy": "O 84%", "motion": "stretches As–O antisymmetrically"}, {"frequency_cm-1": 567, "symmetry": "B1 (∥ a)", "relative_intensity": 56, "raman_active": true, "kinetic_energy": "O 85%", "motion": "stretches As–O antisymmetrically"}, {"frequency_cm-1": 611, "symmetry": "A2", "relative_intensity": null, "raman_active": true, "kinetic_energy": "O 85%", "motion": "stretches As–O antisymmetrically"}, {"frequency_cm-1": 668, "symmetry": "A1 (∥ c)", "relative_intensity": 10, "raman_active": true, "kinetic_energy": "O 89%", "motion": "stretches As–O symmetrically"}, {"frequency_cm-1": 684, "symmetry": "B2 (∥ b)", "relative_intensity": 7, "raman_active": true, "kinetic_energy": "O 90%", "motion": "stretches As–O symmetrically"}]}}, "ground_state": {"method": "r²SCAN", "program": "dft", "energy_above_hull_meV_per_atom": 43, "magnetic_order": "none"}, "notes_on_the_results": {"notes": ["No line or strength counts as a value, since the structure is unstable.", "The Born charges, as means over directions and each element's atoms, are 4.09 for La, 2.38 for As and −2.44 for O. A line's dipole needn't follow from the mean Born charges, since their principal values run from 3.32 to 5.18 for La and from −3.52 to −1.38 for O.", "An imaginary frequency means that in r²SCAN the crystal would distort along that vibration. Moving the atoms along the vibration at 43i cm⁻¹ would lower the space group to P2_1."]}, "run_times": {"this_property": ["r²SCAN DFPT Γ-point phonons, permittivity and Born charges with their ground state (20 atoms, 32 k-points, further k-points of its own for the field's response): 92 s on 16 vCPUs (Intel Xeon)."]}}